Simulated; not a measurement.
{"formula": "NaCeMgCl6", "space_group": "P-31c", "property": "refractive index and optical absorption", "method": {"name": "r²SCAN+U by independent particles, moved to HSE06's gap, without excitons, local fields, phonons or spin–orbit coupling", "program": "dft", "known_error": "We have no test on magnets, and in our tests on 54 other crystals with direct gaps over 1.2 eV, it missed the refractive index measured below the gap by 3% on average."}, "notes": ["Spin–orbit coupling, which is left out, splits a partly filled f shell, and may change the gap and this spectrum markedly.", "The onsets share the error of HSE06's gap. We have no test on such magnets, and in our tests on 44 magnetic insulators of 3d metals HSE06 missed the measured gap by 0.7 eV on average.", "The remaining notes are on the crystal's structure and ground state.", "In our tests on UO₂, CeO₂ and CeF₃, the gap in r²SCAN+U was about 1 to 3 eV too narrow (against the measured gaps in Chen and Kaltsoyannis, J. Phys. Chem. C 126, 11426, 2022; Lukens et al., Chemical Science, 2023; and Itoh et al., Journal of Luminescence, 2009).", "r²SCAN+U can choose the wrong magnetic order, or give one to a crystal that really has none."], "caution": "Some of these results are doubtful; see the notes after them.", "structure": {"cell": {"a": 6.797, "c": 12.138}, "sites": [["Na", "2b", 0, 0, 0], ["Ce", "2c", "1/3", "2/3", 0.25], ["Mg", "2d", "2/3", "1/3", 0.25], ["Cl", "12i", 0.0289, 0.3651, 0.6304]], "relaxed_in": "r²SCAN+U (U = 1 eV on Ce)", "starting_structure": "a calculated one from the Alexandria database"}, "values": {"refractive_index_at_long_wavelengths": 1.61, "electronic_permittivity": 2.61, "refractive_index_at_589_nm": 1.63, "refractive_index_at_589_nm_by_polarisation": {"across c": 1.64, "along c": 1.61}, "birefringence_at_long_wavelengths": 0.03, "birefringence_at_589_nm": 0.032, "abbe_number": 61, "onset_of_direct_absorption_at_1_per_μm_eV": 6.22, "onset_above_band_gap_eV": 1.37, "onset_of_direct_absorption_at_10_per_μm_eV": 7.7, "direct_absorption_at_589_nm_per_μm": 0, "efficiency_of_an_ideal_solar_cell_0.5_μm_thick_by_direct_absorption_percent": 0.0}, "ground_state": {"method": "r²SCAN+U", "program": "dft", "energy_above_hull_meV_per_atom": 41, "magnetic_order": "ferromagnetic", "kind_of_order_is_decided_in_this_method": false}, "notes_on_the_results": {"notes": ["Every transition is moved up by 2.70 eV, which makes the least direct gap 4.86 eV, as in HSE06. That is also its band gap.", "The transition across r²SCAN+U's least direct gap, at M, is forbidden or nearly so: its Kane energy 2|p|²/m is under 0.01 eV. No transition at that point up to 3.0 eV higher has a mean Kane energy of 1 eV.", "Direct absorption that is under 1 per μm, but can still matter in a thick piece, begins at the least direct gap of 4.86 eV.", "The polarisations' onsets lie close together: their spread, from where one reaches 1 per μm to where all do, is 0.07 eV.", "Up to 12 eV, the mean ε₂, smoothed by 0.1 eV, has peaks of 0.21 at 6.5 eV, 2.6 at 9.0 eV and 5.2 at 11.2 eV.", "The shift exceeds the gap that it corrects, so the strength of the absorption near the edge is uncertain. Where that absorption is strong, the index is uncertain too, even at long wavelengths. In a magnet one shift for all transitions is crude, and those within an ion's own shell, which colour many such crystals, are missing. r²SCAN+U misplaces the f levels of Ce, so the transitions from or to them are unreliable.", "The remaining notes are on the crystal's structure and ground state.", "The magnetic order is undecided, since the lowest states are too close to rank with confidence."]}, "run_times": {"this_property": ["HSE06 single point with band energies (18 atoms, 18 k-points, bands at 2 k-points, spin-polarised): 84 s on 16 vCPUs (AMD EPYC).", "r²SCAN+U single point with independent-particle optics, 2 runs (18 atoms, 75 k-points, spin-polarised): 51 s (1 k-point for the optics, 57 empty bands) and 2.6 min (111 empty bands, k·p interpolation between the k-points) on 16 vCPUs.", "Together these used 78 vCPU-minutes."]}}